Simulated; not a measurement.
{"formula": "La6Pt2In", "space_group": "C2/m", "property": "optical response and colour of a metal", "method": {"name": "r²SCAN", "program": "dft", "known_error": "In our tests on 21 metals, its reflectance near 633 nm missed the measured one by 4 percentage points in the median, but by 19 to 28 in copper, TiN and AuAl₂, and in an earlier test by 38 in VN."}, "notes": ["The spectrum is that of independent particles, without local fields or spin–orbit coupling. The free electrons' damping isn't calculated, but taken as 0.1 eV. The transitions between bands are smeared by 0.1 eV, and their lifetimes, which would smooth peaks and dips, are left out.", "A reflectance is a flat surface's at normal incidence, and the colour is that of its mirror reflection in daylight. They and ε are means over polarisations. The film is free-standing and has that mean ε, and the sunlight is AM1.5G. The sphere is far smaller than the wavelength, and a value for a range is a mean over photon energy.", "r²SCAN misplaces the f levels of La, so the transitions from or to them are unreliable.", "The lowest plasmon is taken as the first energy at which ε₁ rises through zero with an ε₂ under 2, or under 5 if that zero is sharp. The strongest peak of energy loss can lie far higher. Over 8 eV ε₁ often grazes zero, so the plasmon can be many eV wide, and another zero could have counted. Its energy hasn't been tested against measurement."], "structure": {"cell": {"a": 10.875, "b": 5.237, "c": 9.469, "beta": 94.59}, "sites": [["La", "4i", 0.069, 0, 0.3565], ["La", "4i", 0.3078, 0, 0.8984], ["La", "4i", 0.3894, 0, 0.3358], ["Pt", "4i", 0.2604, 0, 0.6101], ["In", "2a", 0, 0, 0]], "relaxed_in": "r²SCAN", "starting_structure": "a calculated one from the Alexandria database"}, "values": {"unscreened_plasma_energy_of_free_electrons_eV": 2.59, "least_unscreened_plasma_energy_over_polarisations_eV": 2.41, "polarisation_of_plasmon_and_onset": "in the direction in which the crystal conducts best", "lowest_plasmon_eV": 11.2, "interband_onset_eV": null, "reflectance_percent": {"450 nm": 55, "550 nm": 61, "633 nm": 61, "650 nm": 61}, "permittivity_at_633_nm": {"ε1": -5.5, "ε2": 23}, "interband_ε2": {"0.5 eV": 80, "0.75 eV": 53, "1 eV": 44, "1.25 eV": 35, "1.5 eV": 28, "2 eV": 22, "3 eV": 10, "5 eV": 7.5}, "plasmonic_quality_−ε1/ε2_at_633_nm": 0.24, "colour_CIELAB": {"L*": 82, "a*": -2, "b*": 5, "C*": 6}, "sunlight_absorbed_by_an_opaque_piece_percent": 38, "daylight_through_a_10_nm_film_percent": 23, "width_of_hyperbolic_range_eV": 0.0, "absorption_of_a_small_sphere_in_water_um2_per_um3": {"400 to 700 nm": 19, "700 to 1350 nm": 4.5}, "mean_interband_ε2_from_800_to_2500_nm": 45}, "ground_state": {"method": "r²SCAN", "program": "dft", "energy_above_hull_meV_per_atom": 82, "magnetic_order": "none"}, "notes_on_the_results": {"notes": ["The free electrons' plasma energy is 2.59 eV (2.8 along b, 2.5 at 5° from c and 2.4 nearly perpendicular to the bc plane). The plasmon is given for light polarised in the direction in which the crystal conducts best. That polarisation's ε₁ first rises through zero at 1.08 eV, but with an ε₂ of 34 that is too damped to count as a plasmon. The lowest zero that is sharp, or has little loss, is the plasmon at 11.20 eV.", "For light polarised in the direction in which the crystal conducts best, the ε₂ of the transitions between bands is already over 1 at 0.3 eV, the lowest energy that is looked at, so no onset is given. A clear window, in which it stays under 1 just above the plasmon, is looked for only where the plasmon lies under 5 eV.", "At 633 nm, depending on the polarisation, the reflectance runs from 59 to 62%, a contrast of 3 points.", "The absorption of a small sphere of it in water has no strong, clear peak between 0.5 and 5 eV, but rises to 67 μm² per μm³ by 5 eV. The sphere's plasmon needs ε₁ near −3.5 and a small ε₂.", "From 0.72 eV to 1.48 eV, ε₁ is negative for one polarisation and positive for another, and that is the widest of several such stretches. But to count as hyperbolic it has to be larger in size than ε₂ in both, and no such range is 0.05 eV wide. Within that stretch it comes nearest at 1.02 eV, where ε is −16 + 60i nearly perpendicular to the ab plane and 7.6 + 36i at 8° from a."]}, "run_times": {"this_property": ["r²SCAN single point with independent-particle optics (9 atoms, 240 k-points, 214 bands, k·p interpolation between the k-points): 5.9 min on 4 vCPUs (Intel Xeon)."]}}